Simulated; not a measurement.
{"formula": "K2SnSbH", "space_group": "P2_1/m", "property": "orbital make-up of the electronic states", "method": {"name": "r²SCAN+rVV10, with Löwdin's projections of the states", "program": "our DFT code", "known_error": "In our tests on 61 crystals, our DFT code and VASP agreed within 0.05 eV on a centre and 1 point on a share nine times in ten, but another choice of orbitals often changes a share by 10 to 60% of itself, and typically moves a centre by 0.1 eV, or by 0.3 for an early metal's d and 0.7 for a metal's p."}, "notes": ["Our DFT code projects the states on free atoms' orbitals, made orthogonal by Löwdin's method, and our own script averages over energy, so counts and shares are approximate.", "A shell's centre is the mean energy of the middle 80% of its filled states, over all its element's atoms, and its marks are the means around their 10% and 90% points. Its count includes its share of the bonds, so a formally empty shell has one too.", "Energies are from the valence-band top, and states are counted down to −12 eV, or −17 for K 3p, Sn 5s, Sn 5p, Sb 5s and Sb 5p. A shell may have gaps between its marks, so its centre is a mean and needn't be a level. Weight in a distant band can pull a mark far out, and the centre too.", "The shares of the highest filled and the lowest empty state are means over any states that are degenerate with them. Those within 0.3 eV can differ, since a flatter band nearby can outweigh that state.", "The rest of the states lies in shells that aren't named, such as most elements' outer s, or in no orbital, as between the atoms. Most metals' empty p shells aren't projected on, so their neighbours' counts and shares take in part of that weight.", "These states are calculated without spin–orbit coupling, which would split Sb 5p and Sn 5p.", "The remaining notes are on the crystal's structure and ground state.", "Without spin–orbit coupling, a narrow gap in r²SCAN+rVV10 of a compound of Sb, Te, Hg or Tl can be too wide as well as too narrow."], "structure": {"cell": {"a": 6.857, "b": 4.395, "c": 10.612, "beta": 102.56}, "sites": [["K", "2e", 0.1997, 0.25, 0.4105], ["K", "2e", 0.7076, 0.25, 0.9319], ["Sn", "2e", 0.6645, 0.25, 0.3167], ["Sb", "2e", 0.1586, 0.25, 0.7965], ["H", "2e", 0.416, 0.25, 0.2079]], "relaxed_in": "r²SCAN+rVV10", "starting_structure": "a calculated one from the Alexandria database"}, "values": {"filled_shells": {"K 3p": {"electrons_per_atom": 6.0, "centre_eV": -14.97, "lower_mark_eV": -15.1, "upper_mark_eV": -14.9}, "Sn 5s": {"electrons_per_atom": 1.6, "centre_eV": -7.11, "lower_mark_eV": -9.9, "upper_mark_eV": -2.2}, "Sn 5p": {"electrons_per_atom": 2.7, "centre_eV": -2.74, "lower_mark_eV": null, "upper_mark_eV": -1.0}, "Sb 5s": {"electrons_per_atom": 1.7, "centre_eV": -8.74, "lower_mark_eV": -10.0, "upper_mark_eV": -5.9}, "Sb 5p": {"electrons_per_atom": 4.0, "centre_eV": -1.76, "lower_mark_eV": -4.4, "upper_mark_eV": -0.8}, "H 1s": {"electrons_per_atom": 1.2, "centre_eV": -4.81, "lower_mark_eV": -7.9, "upper_mark_eV": -1.8}}, "shares_within_0.3_eV_of_the_valence_band_top_percent": {"Sb 5p": 50, "Sn 5p": 26, "Sn 5s": 8, "H 1s": 8, "Sb 5s": 1, "the rest": 7}, "shares_within_0.3_eV_of_the_conduction_band_bottom_percent": {"Sn 5p": 28, "Sb 5p": 20, "Sn 5s": 10, "Sb 5s": 9, "the rest": 33}, "shares_of_the_highest_filled_state_percent": {"Sb 5p": 53, "Sn 5p": 23, "H 1s": 9, "Sn 5s": 9, "the rest": 5}, "shares_of_the_lowest_empty_state_percent": {"Sn 5p": 28, "Sb 5s": 17, "Sb 5p": 15, "Sn 5s": 15, "the rest": 25}}, "ground_state": {"method": "r²SCAN+rVV10", "program": "our DFT code", "energy_above_hull_meV_per_atom": 0, "magnetic_order": "none"}, "notes_on_the_results": {"notes": ["Part of Sn 5p lies far down, among the s bands, which pull its lower mark down to −6.8 eV, so that isn't given as a value.", "The highest energy at which K 3p holds most of the states is −14.78 eV, and the next band begins 4.55 eV above that."]}, "run_times": {"this_property": ["Our DFT code, r²SCAN+rVV10 single point with density of states (10 atoms, 105 k-points, 702-point k-mesh for the density of states): 24 s on 16 vCPUs (AMD EPYC)."]}}